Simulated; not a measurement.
{"formula": "HgGa2I2", "space_group": "R-3m", "property": "band gap", "method": {"name": "HSE06, without phonons or spin–orbit coupling, but for the values that name the coupling", "program": "dft", "known_error": "In our tests on 27 semiconductors to which it gave under 1 eV, HSE06 missed the measured gap by 0.2 eV on average."}, "notes": ["HSE06's band edges were sought on its k-mesh, at points where the ground state's bands lie at or near their edges, and where its own levels pointed to a narrower gap. So a place that symmetry doesn't fix is usually taken from those bands, and is only rough.", "The change that spin–orbit coupling makes to the gap is from HSE06 made self-consistent with it.", "In our tests on 16 gaps under 4 eV, HSE06 with the coupling was 0.2 eV narrower than measured on average, and it can be 1 eV narrower in an ionic crystal.", "Coordinates of k are in the reciprocal axes of the conventional cell."], "structure": {"cell": {"a": 4.421, "c": 28.356}, "sites": [["Hg", "3a", 0, 0, 0], ["Ga", "6c", 0, 0, 0.3854], ["I", "6c", 0, 0, 0.2254]], "relaxed_in": "r²SCAN+rVV10", "starting_structure": "a calculated one from the Alexandria database"}, "values": {"band_gap_eV": 0.58, "gap_type": "indirect", "valence_top_at": "zone-boundary point k = (0, 0, 1.5)", "conduction_bottom_at": "zone-boundary point k = (0.5, 0, 0.5)", "least_direct_gap_eV": 1.78, "least_direct_gap_at": "near k = (0.11, 0, 0.81)", "band_gap_with_spin_orbit_eV": 0.37, "least_direct_gap_with_spin_orbit_eV": 1.61}, "ground_state": {"method": "r²SCAN+rVV10", "program": "dft", "energy_above_hull_meV_per_atom": 86, "band_gap_eV": 0.46, "band_gap_with_spin_orbit_eV": 0.26, "magnetic_order": "none"}, "run_times": {"this_property": ["HSE06 single point with band energies, 2 runs (5 atoms): 13 s (32 k-points, bands at 1 k-point) and 25 s (100 k-points, bands at 5 k-points) on 16 vCPUs (Intel Xeon).", "HSE06+SOC single point with band energies (5 atoms, 32 k-points, bands at 1 k-point): 22 s on 16 vCPUs (AMD EPYC).", "Together these used 16 vCPU-minutes."]}}